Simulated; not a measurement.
{"formula": "Cu2ZnSnS4", "space_group": "I-4", "property": "the gap in a hybrid whose exact exchange follows the crystal's screening at every distance", "method": {"name": "a range-separated dielectric-dependent hybrid, starting from the crystal as relaxed in r²SCAN", "program": "dft", "run_in": "DD-RSH-CAM with spin–orbit coupling", "in_general": "DD-RSH-CAM (Chen et al., 2018, Phys. Rev. Materials 2, 073803) has full exact exchange at short range, and at long range a share 1/ε∞, by r²SCAN. Elements beyond Ni bring spin–orbit coupling, except beside some lanthanides. Zero-point motion is omitted. On 37 semiconductors without O or Cu, at measured cells, its mean error was 0.16 eV, and plain HSE06's 0.22. Many oxides' gaps are 0.5 to 1 eV too wide. The DFT code gives the permittivity, the screening and the levels. Our own scripts fit the range, and find the band edges, taking levels between the k-mesh's points from a like hybrid of shorter range.", "caveats": ["In our tests DD-RSH-CAM gives Cu₂O its measured gap, but makes those of CuCl, CuBr and CuI 0.5 to 0.8 eV too wide."]}, "notes": ["The DFT code calculated the crystal as relaxed in r²SCAN, with no atom moved, and made its orbitals self-consistent in the dielectric-dependent hybrid DD-RSH-CAM. Here its share of exact exchange falls from 100% at short range to 10.8% at long range, and the rest is PBE's. The share is half way down when two electrons are 0.38 Å apart.", "In our tests DD-RSH-CAM gives Cu₂O its measured gap, but makes those of CuCl, CuBr and CuI 0.5 to 0.8 eV too wide."], "structure": {"cell": {"a": 5.414, "c": 10.823}, "sites": [["Cu", "2a", 0, 0, 0], ["Cu", "2c", 0, 0.5, 0.25], ["Zn", "2b", 0, 0, 0.5], ["Sn", "2d", 0, 0.5, 0.75], ["S", "8g", 0.2422, 0.2642, 0.3791]], "relaxed_in": "r²SCAN", "starting_structure": "a measured one from the Crystallography Open Database"}, "values": {"band_gap_by_DD-RSH-CAM_in_eV": 1.74, "excess_of_the_least_direct_gap_over_the_band_gap_by_DD-RSH-CAM_in_eV": 0, "electronic_permittivity_by_r²SCAN": 9.28, "inverse_range_of_the_screening_in_Å⁻¹": 1.26}, "notes_on_the_results": {"notes": ["The share at long range is the inverse of the electronic permittivity, which by perturbation theory in r²SCAN is 9.28, the mean of the principal values 9.24, 9.31 and 9.31.", "The inverse range, μ = 1.26 Å⁻¹, is fitted to the screening, as calculated at 654 wavevectors in the random-phase approximation on r²SCAN's bands.", "Band gap in DD-RSH-CAM, with spin–orbit coupling: 1.74 eV, direct, at Γ. Without the coupling the band gap is the same."]}, "run_times": {"this_calculation": ["r²SCAN DFPT permittivity and Born charges with their ground state (8 atoms, 245 k-points, 245-point k-mesh for the density and further k-points of its own for the field's response): 53 s on 16 vCPUs (AMD EPYC).", "RPA@r²SCAN dielectric matrix at one q-point with its ground state (8 atoms, 4 k-points, 662 empty bands, 150 eV screening cutoff): 10 s on 16 vCPUs (Intel Xeon).", "DD-RSH-CAM single point (8 atoms, 5×5×5 k-mesh): 53 s on 16 vCPUs (AMD EPYC).", "DD-RSH-CAM's screened stand-in single point with band energies (8 atoms, 5×5×5 k-mesh, bands at 1 k-point): 61 s on 16 vCPUs (AMD EPYC).", "r²SCAN+SOC single point with band energies (8 atoms, 75 k-points, with a search for the band edges over many further k-points): 14 s on 16 vCPUs (AMD EPYC).", "DD-RSH-CAM+SOC single point (8 atoms, 5×5×5 k-mesh): 6.2 min on 16 vCPUs (AMD EPYC).", "Together these used 2.5 vCPU-hours."]}}